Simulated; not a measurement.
{"material": "amorphous Ge₂₃Se₄₆S₃₁", "nominal_atomic_percent": {"Ge": 23.0, "S": 31.0, "Se": 46.0}, "how_its_cells_were_made": "A learned potential (a NEP) cooled 6 melts of about 100 atoms (starting temperature 1200 K) at 0.7 K/ps, under 0.3 GPa, and another, PET-MAD, annealed them. VASP, in r²SCAN+rVV10 without spin, then relaxed each glass's atoms and volume at 0 K. The melts were cooled under a load, which was chosen to bring six trial glasses near their measured densities. So fast a quench leaves more disorder than a real glass has, and the composition may really crystallise or unmix.", "cell": "Number 1 of 6. One cell's values scatter about the glass's.", "atoms_in_the_cell": {"Ge": 23, "S": 31, "Se": 46}, "structure": {"method": "A learned potential's quench, last relaxed in r²SCAN+rVV10 by our DFT code.", "cubic_cell_side_angstrom": 14.238, "positions_angstrom": {"Ge": [[4.81, 3.51, 6.44], [5.01, 0.41, 4.79], [9.15, 6.33, 4.4], [5.06, 3.14, 9.86], [9.48, 1.25, 10.43], [3.32, 6.29, 13.62], [1.87, 3.48, 12.12], [2.73, 8.72, 11.93], [9.11, 7.83, 6.93], [4.21, 13.43, 1.46], [12.52, 0.57, 4.59], [11.85, 11.76, 1.19], [10.24, 0.75, 2.19], [14.18, 7.9, 9.86], [1.32, 0.51, 11.04], [4.71, 2.75, 2.13], [10.48, 10.15, 12.57], [8.09, 12.79, 12.1], [8.49, 10.25, 9.74], [6.98, 1.14, 7.59], [11.99, 4.25, 5.18], [2.66, 11.89, 11.18], [13.81, 7.29, 7.06]], "S": [[3.55, 11.7, 0.19], [6.49, 13.69, 6.17], [6.19, 1.75, 3.44], [12.86, 13.94, 9.01], [10.62, 7.78, 5.27], [8.94, 2.17, 1.06], [3.26, 4.01, 3.29], [1.85, 11.78, 9.0], [7.46, 6.79, 5.8], [10.62, 10.48, 10.37], [4.12, 4.49, 8.34], [10.06, 13.8, 11.77], [7.42, 7.08, 9.32], [2.6, 8.35, 14.14], [12.31, 1.49, 2.53], [3.39, 13.97, 11.39], [1.35, 6.99, 8.4], [12.53, 2.26, 6.04], [10.03, 13.02, 1.12], [12.28, 11.24, 13.28], [0.7, 9.45, 11.25], [3.6, 12.01, 8.04], [12.75, 8.78, 8.34], [11.84, 3.03, 12.4], [6.99, 3.12, 6.6], [0.79, 1.66, 12.84], [13.77, 12.78, 1.8], [9.82, 4.19, 4.57], [4.11, 3.27, 11.9], [7.55, 8.48, 10.81], [7.84, 2.2, 11.61]], "Se": [[3.5, 6.59, 11.26], [13.09, 5.1, 3.25], [13.89, 9.27, 1.72], [11.36, 2.72, 10.29], [13.75, 11.73, 6.06], [8.35, 10.79, 13.37], [5.32, 0.87, 9.25], [0.64, 11.1, 2.79], [4.57, 9.92, 7.81], [4.34, 8.81, 4.04], [0.79, 6.04, 4.14], [10.47, 7.85, 13.18], [13.74, 13.2, 10.96], [8.68, 10.11, 7.38], [8.57, 6.92, 2.17], [3.88, 12.85, 3.76], [5.58, 9.97, 5.77], [12.2, 12.3, 7.85], [0.75, 3.94, 10.08], [1.58, 11.7, 13.4], [6.65, 14.21, 13.38], [12.75, 7.41, 13.22], [12.52, 5.28, 7.26], [3.41, 1.64, 6.02], [4.57, 5.13, 4.66], [7.13, 12.18, 10.01], [6.53, 13.03, 1.18], [0.11, 8.14, 4.95], [0.32, 13.78, 5.33], [9.16, 0.44, 4.25], [7.24, 3.98, 10.46], [1.6, 1.95, 9.16], [9.52, 6.47, 8.82], [7.97, 9.14, 2.77], [5.71, 9.59, 2.32], [10.16, 4.04, 1.03], [1.64, 4.71, 14.11], [11.69, 9.74, 2.44], [9.25, 0.73, 8.11], [10.83, 13.14, 4.84], [4.38, 10.26, 11.24], [6.11, 4.03, 0.66], [13.16, 6.21, 11.23], [10.27, 4.53, 13.03], [5.24, 6.18, 0.79], [3.35, 1.29, 0.83]]}}, "density": {"method": "The volume that VASP's r²SCAN+rVV10 gave after the learned potential's quench.", "known_error": "It was about 4% under the measured density in 32 chalcogenide glasses and films.", "g_per_cm3": 3.62}, "thermal_conductivity": {"method": "Calculated by the harmonic theory of Allen and Feldman, in r²SCAN+rVV10 without spin, by our plane-wave PAW DFT code. That relaxed the cell's atoms again at its volume, to 0.003 eV/Å, and found its force constants by perturbation theory, at 300 eV and Γ. They were interpolated to 4×4×4 wavevectors, with the long-ranged forces of the Born charges. A mode's diffusivity sums its couplings to the others by the heat flux, and we gave that sum's delta function a Gaussian's standard deviation of 0.49 meV, which is four spacings of the lower half of the modes. The modes have Bose–Einstein statistics, and the structure is frozen at every temperature. Anharmonicity, the long free paths of sound waves, any electrons' heat and a film's interfaces are left out.", "known_error": "It usually reads low, and it failed its check on changes. For about 35 chalcogenide glasses and films at room temperature, it gave a median of about 0.75 of the measured value, and 0.6 to 1.15 for eight in ten. Most bulk selenides read about 0.7, as did Ge₂Sb₂Te₅, the best-measured film, while one laboratory's films and two Te-rich glasses mostly read high. It followed the changes among bulk Ge–Ga–Se glasses, but among like tellurides it did worse than assuming none. Other temperatures are unchecked, and many such glasses soften or crystallise below 600 K.", "at_300_k_w_per_m_k": 0.136, "along_x_y_and_z_at_300_k_w_per_m_k": [0.0932, 0.158, 0.156], "by_temperature_w_per_m_k": {"100 K": 0.119, "150 K": 0.128, "200 K": 0.132, "250 K": 0.134, "300 K": 0.136, "400 K": 0.137, "500 K": 0.138, "600 K": 0.138}}, "dielectric_response": {"method": "Perturbation theory in r²SCAN+rVV10 by our DFT code, on one shifted k-point, with the ions' part from the harmonic modes at Γ. One soft mode can dominate that part in a cell.", "known_error": "These weren't checked against measurements, and defect levels in a quenched cell's gap can inflate them. In 99 chalcogenide cells the electronic constant was a median 6% above that of a method in VASP, and the static one 9%.", "electronic_dielectric_constant": 5.65, "static_dielectric_constant": 7.14, "mean_born_charges_e": {"Ge": 2.45, "S": -1.12, "Se": -0.47}}, "run_times": ["r²SCAN+rVV10 relaxation, perturbation theory with a field and Allen–Feldman sums in our DFT code (100 atoms): 919 s on 16 vCPUs (AMD EPYC)."]}